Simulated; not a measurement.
{"formula": "MnPt6Al", "space_group": "P4/mmm", "property": "optical response and colour of a metal", "method": {"name": "r²SCAN", "program": "dft", "known_error": "In our tests on 21 metals, its reflectance near 633 nm missed the measured one by 4 percentage points in the median, but by 19 to 28 in copper, TiN and AuAl₂, and in an earlier test by 38 in VN."}, "notes": ["The spectrum is that of independent particles, without local fields or spin–orbit coupling. The free electrons' damping isn't calculated, but taken as 0.1 eV. The transitions between bands are smeared by 0.1 eV, and their lifetimes, which would smooth peaks and dips, are left out.", "A reflectance is a flat surface's at normal incidence, and the colour is that of its mirror reflection in daylight. They and ε are means over polarisations. The film is free-standing and has that mean ε, and the sunlight is AM1.5G. The sphere is far smaller than the wavelength, and a value for a range is a mean over photon energy. The dip is the lowest clear local minimum from 390 to 750 nm, and its place is only rough.", "These are the figures of the magnetic order that is given, and can change much with that order. The plasma energy and colour can be far off if the moments are false.", "The lowest plasmon is taken as the first energy at which ε₁ rises through zero with an ε₂ under 2, or under 5 if that zero is sharp. The strongest peak of energy loss can lie far higher. Over 8 eV ε₁ often grazes zero, so the plasmon can be many eV wide, and another zero could have counted. Its energy hasn't been tested against measurement.", "The remaining notes are on the crystal's structure and ground state.", "r²SCAN can give a metal moments that are too large, or that the real one lacks, and can choose the wrong order."], "structure": {"cell": {"a": 3.907, "c": 7.778}, "sites": [["Mn", "1a", 0, 0, 0], ["Pt", "1c", 0.5, 0.5, 0], ["Pt", "1d", 0.5, 0.5, 0.5], ["Pt", "4i", 0, 0.5, 0.253], ["Al", "1b", 0, 0, 0.5]], "relaxed_in": "r²SCAN", "starting_structure": "a calculated one from the Alexandria database"}, "values": {"unscreened_plasma_energy_of_free_electrons_eV": 5.51, "least_unscreened_plasma_energy_over_polarisations_eV": 5.34, "polarisation_of_plasmon_and_onset": "none, as they are those of the mean ε", "lowest_plasmon_eV": 21.74, "interband_onset_eV": null, "reflectance_percent": {"450 nm": 63, "550 nm": 58, "633 nm": 58, "650 nm": 59}, "permittivity_at_633_nm": {"ε1": -0.21, "ε2": 27}, "dip_in_reflectance": {"wavelength_nm": 520, "reflectance_percent": 57}, "interband_ε2": {"0.5 eV": 37, "0.75 eV": 43, "1 eV": 35, "1.25 eV": 29, "1.5 eV": 25, "2 eV": 26, "3 eV": 17, "5 eV": 5.4}, "plasmonic_quality_−ε1/ε2_at_633_nm": 0.01, "colour_CIELAB": {"L*": 81, "a*": 3, "b*": -4, "C*": 5}, "sunlight_absorbed_by_an_opaque_piece_percent": 37, "daylight_through_a_10_nm_film_percent": 17, "width_of_hyperbolic_range_eV": 0.0, "absorption_of_a_small_sphere_in_water_um2_per_um3": {"400 to 700 nm": 11, "700 to 1350 nm": 4.7}, "mean_interband_ε2_from_800_to_2500_nm": 34}, "ground_state": {"method": "r²SCAN", "program": "dft", "energy_above_hull_meV_per_atom": 14, "magnetic_order": "ferromagnetic"}, "notes_on_the_results": {"notes": ["The free electrons' plasma energy is 5.51 eV (5.6 across c and 5.3 along c). The mean ε₁ first rises through zero at 1.52 eV, but with an ε₂ of 26 that is too damped to count as a plasmon. The lowest zero that is sharp, or has little loss, is the plasmon at 21.74 eV.", "The mean ε₂ of the transitions between bands is already over 1 at 0.3 eV, the lowest energy that is looked at, so no onset is given. A clear window, in which it stays under 1 just above the plasmon, is looked for only where the plasmon lies under 5 eV.", "At 633 nm, by axis, ε is 0.58 + 27i across c and −1.8 + 26i along c.", "The absorption of a small sphere of it in water has no strong, clear peak between 0.5 and 5 eV, but rises to 97 μm² per μm³ by 5 eV. The sphere's plasmon needs ε₁ near −3.5 and a small ε₂.", "From 1.62 eV to 2.04 eV, ε₁ is negative for one polarisation and positive for another, and that is the widest of several such stretches. But to count as hyperbolic it has to be larger in size than ε₂ in both, and no such range is 0.05 eV wide. Within that stretch it comes nearest at 1.74 eV, where ε is 1.0 + 28i across c and −1.0 + 29i along c."]}, "run_times": {"this_property": ["r²SCAN single point with independent-particle optics (8 atoms, 784 k-points, 196-point k-mesh for the optics, 139 bands, k·p interpolation between the k-points, spin-polarised): 1.8 min on 4 vCPUs (AMD EPYC)."]}}